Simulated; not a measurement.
{"formula": "Zr2Ni9Sb", "space_group": "P4/mmm", "property": "electric field gradients and quadrupole couplings", "method": {"name": "r²SCAN", "program": "our DFT code", "known_error": "In our tests on 74 crystals, 83 quadrupole couplings of various elements lay typically 10% from the measured ones, and within 25% four times in five, though small ones can be far off."}, "notes": ["The gradients are for atoms at rest. Vzz is the tensor's principal value of largest size. A coupling is the size of eQVzz/h, for the isotope's tabulated quadrupole moment Q (Stone, IAEA, INDC(NDS)-0833, 2021). A site's number counts its element's sites in the structure's order.", "Spin–orbit coupling is left out, which can move the gradients at and beside Sb. In our tests it moved some heavy elements' by next to nothing, and Bi's in Bi₂Se₃ by over half.", "The gradient at Ni1, Ni2, Ni3 and Ni4 is less sure than the known error says. In our repeats of gradients over 0.3 × 10²¹ V/m² that passed our other checks, our DFT code's and VASP's sizes differed by over a quarter at 17 of 48 sites of Ni and 12 of 44 of Ir, against 4% of all others."], "caution": "Some of these results are doubtful; see the notes after them.", "values": {"sites": {"Zr": {"Vzz_1e21_V_per_m2": 0.38, "asymmetry": 0.0, "isotope": "91Zr", "quadrupole_coupling_size_MHz": 1.63, "highest_NQR_line_MHz": 0.49}, "Ni1": {"Vzz_1e21_V_per_m2": -3.46, "asymmetry": 0.0, "isotope": "61Ni", "quadrupole_coupling_size_MHz": 13.5, "highest_NQR_line_MHz": 6.77}, "Ni2": {"Vzz_1e21_V_per_m2": -3.67, "asymmetry": 0.39, "isotope": "61Ni", "quadrupole_coupling_size_MHz": 14.4, "highest_NQR_line_MHz": 7.37}, "Ni3": {"Vzz_1e21_V_per_m2": -4.36, "asymmetry": 0.0, "isotope": "61Ni", "quadrupole_coupling_size_MHz": 17.1, "highest_NQR_line_MHz": 8.54}, "Ni4": {"Vzz_1e21_V_per_m2": -3.85, "asymmetry": 0.52, "isotope": "61Ni", "quadrupole_coupling_size_MHz": 15.1, "highest_NQR_line_MHz": 7.88}, "Sb": {"Vzz_1e21_V_per_m2": 3.62, "asymmetry": 0.0, "Vzz_axis": "along c", "isotope": "121Sb", "quadrupole_coupling_size_MHz": 47.5, "highest_NQR_line_MHz": 14.2}}}, "structure": {"cell": {"a": 3.714, "c": 11.082}, "sites": [["Zr", "2g", 0, 0, 0.3328], ["Ni", "1c", 0.5, 0.5, 0], ["Ni", "2e", 0, 0.5, 0.5], ["Ni", "2h", 0.5, 0.5, 0.3319], ["Ni", "4i", 0, 0.5, 0.1655], ["Sb", "1a", 0, 0, 0]], "relaxed_in": "r²SCAN", "starting_structure": "a guess, made by putting other elements into a known structure and scaling its cell"}, "ground_state": {"method": "r²SCAN", "program": "our DFT code", "energy_above_hull_meV_per_atom": 52, "magnetic_order": "none"}, "notes_on_the_results": {"notes": ["By Löwdin's projections, Sb's p orbital along the axis of Vzz holds 1.22 electrons, and the two across it 1.24 each on average. These counts move charge from anions to cations, so they compare only between sites with like neighbours, and to about 0.03 electron. In our tests an imbalance of under 0.2 electron followed the gradient poorly.", "At Zr, Ni1, Ni2, Ni3 and Ni4, a coarser mesh of k-points may change the gradient by up to a quarter, or by 0.04 × 10²¹ V/m² where it is small."]}, "run_times": {"this_property": ["Our DFT code, r²SCAN single point with electric field gradients (12 atoms, 1,152 k-points): 35 s on 16 vCPUs (Intel Xeon).", "Our DFT code, r²SCAN single point with electric field gradients (12 atoms, 588 k-points): 67 s on 4 vCPUs (Intel Xeon).", "Our DFT code, r²SCAN single point (12 atoms, 588 k-points): 86 s on 4 vCPUs (Intel Xeon).", "Together these used 20 vCPU-minutes."]}}